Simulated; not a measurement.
{"formula": "InBrCl2", "space_group": "P-1", "property": "effective masses", "method": {"name": "r²SCAN+rVV10 without spin–orbit coupling or phonons, as the bare bands' conductivity masses, averaged over each edge's carriers at 300 K", "program": "The DFT code and BoltzTraP2 26.3.1", "known_error": "We have no test on bands as narrow as its holes', whose masses depend strongly on the functional, and whose real carriers often hop as small polarons, while in our tests the electrons' masses of 12 semiconductors were 8% off HSE06's."}, "notes": ["A carrier's mass is the harmonic mean over directions.", "The distance to the next band is the least at one k-point, among the states within 0.1 eV of the edge.", "Spin–orbit coupling on its heavy atoms can change the masses markedly.", "Coordinates of k are in the reciprocal axes of the conventional cell.", "The remaining notes are on the crystal's structure and ground state.", "The gap of a halide in r²SCAN+rVV10 is typically 25 to 35% too narrow, by our tests."], "caution": "Some of these results are doubtful; see the notes after them.", "structure": {"cell": {"a": 6.415, "b": 6.555, "c": 7.126, "alpha": 90.77, "beta": 116.61, "gamma": 119.08}, "sites": [["In", "2i", 0.1678, 0.3346, 0.0005], ["Br", "2i", 0.0088, 0.0841, 0.2545], ["Cl", "2i", 0.3021, 0.7205, 0.2381], ["Cl", "2i", 0.3398, 0.567, 0.7643]], "relaxed_in": "r²SCAN+rVV10", "starting_structure": "a calculated one from the Open Quantum Materials Database"}, "values": {"electron_mass_mₑ": 0.52, "electron_masses_by_direction_mₑ": {"at 11° from [11−1]": 0.47, "at 14° from [1−11]": 0.54, "at 12° from [111]": 0.57}, "electron_mass_within_layers_mₑ": 0.52, "electron_density_of_states_mass_mₑ": 0.5, "effective_density_of_conduction_states_at_300_K_per_cm3": 8.9e+18, "conduction_bottom_at": "Γ", "distance_to_the_next_conduction_band_eV": 0.65, "hole_mass_mₑ": 3.3, "hole_masses_by_direction_mₑ": {"at 9° from the normal to the ab plane": 2.1, "at 10° from [1−10]": 3.4, "along [110]": 7.1}, "hole_mass_within_layers_mₑ": 4.5, "hole_density_of_states_mass_mₑ": 7.6, "effective_density_of_valence_states_at_300_K_per_cm3": 5.3e+20, "valence_top_at": "near k = (0.21, 0.25, −0.19)", "distance_to_the_next_valence_band_eV": 0.0}, "ground_state": {"method": "r²SCAN+rVV10", "program": "dft", "energy_above_hull_meV_per_atom": 2, "magnetic_order": "none"}, "notes_on_the_results": {"notes": ["HSE06 puts the valence top at Γ, so the holes' masses may differ from these."]}, "run_times": {"this_property": ["r²SCAN+rVV10 single point with band energies, 5 runs (8 atoms, 48 k-points): from 5 s (bands at 288 k-points) to 15 s (bands at 320 k-points) on 16 vCPUs, summing to 49 s.", "r²SCAN+rVV10 single point with band energies (8 atoms, 48 k-points, bands at 1 k-point): 10 s on 4 vCPUs (Intel Xeon).", "BoltzTraP2, band interpolation and Boltzmann transport (8 atoms, 6 bands, 672 irreducible k-points): 15 s on 4 vCPUs (AMD EPYC).", "Together these used 15 vCPU-minutes."]}}